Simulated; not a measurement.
{"formula": "Mn6Ga2N", "space_group": "P4/mmm", "property": "magnetocrystalline anisotropy and orbital moments", "method": {"name": "r²SCAN with spin–orbit coupling, in the projected form, by second variation, summed by tetrahedra, without the spins' canting", "program": "dft", "known_error": "On 20 ferromagnetic metals in our tests, given their measured structures and orders, it had the measured easy direction for 16 and the anisotropy constant within a factor of two for 10, but another order can reverse its sign. r²SCAN has no unique form for spins that can tilt. On 60 random magnets with small cells, in the DFT code but with smearing, older PAW data and coarser k-meshes, the spin–orbit part in its multicollinear form, which we trust less, differed from the projected form's by a median of 21%, and had the other sign for 6."}, "notes": ["The anisotropy is for 0 K, and includes the dipolar energy. We haven't tested the orbital moments against measurements.", "The remaining notes are on the crystal's structure and ground state.", "r²SCAN can give a metal moments that are too large, or that the real one lacks, and can choose the wrong order.", "r²SCAN's large moments on Mn made several metals' volumes over 5% too large in our tests."], "values": {"anisotropy_constant_MJ_per_m3": -0.75, "anisotropy_energy_meV_per_magnetic_atom": -0.095, "easy_plane_at_right_angles_to": "c", "direction_is_clear_of_the_k_point_error": true, "field_that_turns_it_out_of_the_plane_T": 2.6, "spin_magnetisation_T": 0.72, "orbital_moments_μB": {"spins along c": {"Mn1": 0.004, "Mn2": 0.008, "Mn3": 0.016, "N": -0.004}, "spins along a": {"Mn1": 0.008, "Mn2": 0.01, "Mn3": 0.005, "N": 0.001}}}, "structure": {"cell": {"a": 3.992, "c": 7.694}, "sites": [["Mn", "2e", 0, 0.5, 0.5], ["Mn", "2f", 0, 0.5, 0], ["Mn", "2g", 0, 0, 0.2588], ["Ga", "2h", 0.5, 0.5, 0.2608], ["N", "1a", 0, 0, 0]], "relaxed_in": "r²SCAN", "starting_structure": "a calculated one, made by putting other elements into a structure from the Materials Project or the Crystallography Open Database and relaxing it with the learned potential PET-OMat"}, "ground_state": {"method": "r²SCAN", "program": "dft", "energy_above_hull_meV_per_atom": 17, "magnetic_order": "ferrimagnetic"}, "notes_on_the_results": {"notes": ["In the calculated order, spins are opposed in all of the Mn1–Mn3 pairs at 2.73 Å and in all of the Mn2–Mn3 pairs at 2.82 Å. An element's sites are numbered as they come in the structure. The real crystal's pattern can be another.", "Spin–orbit coupling is added to the collinear state by second variation. In r²SCAN the spin moments within atomic spheres are Mn1 3.86, Mn2 3.19, Mn3 −3.19, Ga −0.06, N −0.04 μB.", "The spins lie in the plane at right angles to c. Along c they cost 0.095 meV per magnetic atom more, so K = −0.75 MJ/m³, to within about 0.02 from the k-points and how they are summed.", "In meV per magnetic atom, the energy along a less that along c is made of +0.002 from spin–orbit coupling in second variation with smearing, −0.004 from removing the smearing and −0.093 from the dipolar fields between the atoms (without a sample's shape). Half the change in each element's spin–orbit energy is Mn +0.016, Ga −0.012, N +0.000. That splits what two elements cause together equally between them, and would add up to the first part if second order were exact. The shares leave out what removing the smearing adds, so they are at best a rough guide to which element causes the anisotropy.", "Orbital moments are means over a site's atoms, projected on orthogonalised (Löwdin) atomic orbitals, in second variation, and positive where parallel to the atom's spin.", "As a magnet it has no easy axis, and so no magnetic hardness.", "The dipolar part is summed over the spin density of the run without spin–orbit coupling. It leaves out each atom's field on itself, taking an atom to be all the points that lie nearest to it. With touching spheres as the atoms, it would be −0.091 meV per magnetic atom, in place of −0.093.", "In its projected form, r²SCAN sees the spin density only along the direction that is being tested, so a tilt of the spins away from that direction has no exchange field. Symmetry lets the spins cant when they lie along some of these directions. The projected form leaves out the energy of that canting, which can exceed the whole anisotropy, and reverse its sign.", "By the DFT code's own check, second variation's spin–orbit part may be off even in sign, through terms of higher order in the coupling or too coarse a k-mesh.", "The finest k-mesh has 3,456 points. The directions' energies are summed on it by tetrahedra, which have no smearing but converge more slowly with the k-mesh. The density, the spin and orbital moments and the elements' shares have a Gaussian smearing of 0.1 eV. The PAW data and the cutoff, of 561 eV, are the defaults of the DFT code."]}, "run_times": {"this_property": ["r²SCAN single point (9 atoms, 432 k-points, spin-polarised): 22 s on 4 vCPUs (Intel Xeon).", "NumPy and SciPy, dipolar sum over the spin density: 5 s on 4 vCPUs (Intel Xeon).", "r²SCAN single point with force-theorem magnetic anisotropy, continued from the converged state (9 atoms, 432 k-points, 3,456-point k-mesh for the non-self-consistent bands, spin-polarised): 3.9 min on 4 vCPUs (Intel Xeon).", "Together these used 17 vCPU-minutes."]}}